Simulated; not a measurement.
{"series": "Ru(dmpd)2* → Ru(dmpd)* + dmpd* (dmpd is 2,4-dimethylpentadienyl, C7H11), on the clean faces of conductors", "what_changes": "the face", "about": "These values are gathered from the members' own records, and the series may have further members that aren't given here. A pair of members is compared in the methods that have both. The methods disagree on it if two put it in opposite orders, each by more than any stated margin, and it's otherwise too close to tell if one is within that margin. Signs are counted likewise. A percentage is null where the mean size is within the margin. Agreement between methods doesn't show that they're right.", "quantities": [{"quantity": "the reaction's energy, in eV", "methods_and_checks": ["Plane-wave PAW DFT. rev-vdW-DF2 made the structures and vibrations, from starts that learned potentials proposed, and r²SCAN+rVV10, optB88-vdW and RPBE are single points on those structures. optB88-vdW is close kin to rev-vdW-DF2, so their agreement shows little, and RPBE has no dispersion, so it binds large fragments too weakly. A star marks what is adsorbed. Each fragment is alone in its cell on a clean face, where a film that grows is crowded and rough. Energies are electronic, with no zero-point energy unless they say so. Against 9 binding energies of H, O and small molecules on Ru, Rh and Ir, derived from measurements, the mean absolute error was 0.33 eV (29% of the mean size) in rev-vdW-DF2, 0.49 (43%) in r²SCAN+rVV10, 0.33 (29%) in optB88-vdW and 0.29 (25%) in RPBE. In rev-vdW-DF2, all of them were too strong. RPBE's error is mostly that of NH₃ and two alkanes, which it binds too weakly or not at all. In rev-vdW-DF2, 7 differences between them of over 0.2 eV (0.61 on average) were 25% off, and 100% had the right sign. So rev-vdW-DF2 missed our pass mark (0.2 eV and 25%, with differences under 50% off and 85% right in sign). Trends between faces are barely tested. No measured case had a halogen, a precursor or a large ligand, or was on Mo or a compound. In all 26 whole reactions that were checked against tabulated enthalpies (of metal halides, carbonyls and RuO₄), all four methods put the way from the gaseous precursor to the film too far uphill, by a mean 1.6 to 1.9 eV a molecule (47% to 57% of the mean size). Their spread doesn't show this error, and how it's shared among the steps is unknown."], "members": [{"member": "Ru(0001)", "note": "Ru(dmpd)2* is taken as it lands from the gas, with no full bond from its Ru to the slab. A form with one may be much lower, and may be the one in which it lands on another face.", "rev-vdW-DF2": -3.02, "r²SCAN+rVV10": -3.33, "optB88-vdW": -2.71, "RPBE": -2.06}, {"member": "Ru(10-11)", "note": "Ru(dmpd)2* is taken as it lands from the gas, with no full bond from its Ru to the slab. A form with one may be much lower, and may be the one in which it lands on another face.", "rev-vdW-DF2": -3.9, "r²SCAN+rVV10": -4.23, "optB88-vdW": -3.63, "RPBE": -2.94}, {"member": "Ru(10-15)", "rev-vdW-DF2": -2.25, "r²SCAN+rVV10": -2.39, "optB88-vdW": -2.39, "RPBE": -2.77}], "agreement": {"margin": 0.05, "all methods but RPBE": {"on_each_member's_sign": {"agree": 3, "disagree": 0}, "on_each_pair's_order": {"agree": 3, "disagree": 0}}, "all methods": {"on_each_member's_sign": {"agree": 3, "disagree": 0}, "on_each_pair's_order": {"agree": 2, "disagree": 1}}, "r²SCAN+rVV10 against rev-vdW-DF2": {"on_each_member's_sign": {"agree": 3, "disagree": 0}, "on_each_pair's_order": {"agree": 3, "disagree": 0}, "mean_difference": -0.26, "mean_absolute_difference_as_percent_of_the_mean_size": 8.5, "mean_absolute_difference_in_changes_between_members_as_percent_of_their_mean_size": 11.5}, "optB88-vdW against rev-vdW-DF2": {"on_each_member's_sign": {"agree": 3, "disagree": 0}, "on_each_pair's_order": {"agree": 3, "disagree": 0}, "mean_difference": 0.147, "mean_absolute_difference_as_percent_of_the_mean_size": 7.9, "mean_absolute_difference_in_changes_between_members_as_percent_of_their_mean_size": 27.3}, "RPBE against rev-vdW-DF2": {"on_each_member's_sign": {"agree": 3, "disagree": 0}, "on_each_pair's_order": {"agree": 2, "disagree": 1}, "mean_difference": 0.467, "mean_absolute_difference_as_percent_of_the_mean_size": 26.6, "mean_absolute_difference_in_changes_between_members_as_percent_of_their_mean_size": 89.7}}}, {"quantity": "the barrier, as the rise from the reactants to the highest of them, the top and the products, in eV", "methods_and_checks": ["Plane-wave PAW DFT. rev-vdW-DF2 made the structures and vibrations, from starts that learned potentials proposed, and r²SCAN+rVV10, optB88-vdW and RPBE are single points on those structures. optB88-vdW is close kin to rev-vdW-DF2, so their agreement shows little, and RPBE has no dispersion, so it binds large fragments too weakly. A star marks what is adsorbed. Each fragment is alone in its cell on a clean face, where a film that grows is crowded and rough. Energies are electronic, with no zero-point energy unless they say so. Against 15 barriers of small molecules on Ru, Rh, Ir and NiAl, derived from measurements (three are those of functionals that match molecular beams, one of them RPBE), the mean absolute error was 0.41 eV (46% of the mean size) in rev-vdW-DF2, 0.50 (55%) in r²SCAN+rVV10, 0.35 (39%) in optB88-vdW and 0.16 (18%) in RPBE. On average rev-vdW-DF2 put the 7 from the gas 0.56 eV (77%) too low, the 5 splittings on the surface 0.29 eV (31%) too low and the 3 recombinations 0.28 eV (22%) too high. In rev-vdW-DF2, 29 differences between them of over 0.2 eV (0.87 on average) were 58% off, and 86% had the right sign. So rev-vdW-DF2 missed our pass mark (0.2 eV and 25%, with differences under 50% off and 85% right in sign). RPBE met it. Trends between faces are barely tested. No measured case had a halogen, a precursor or a large ligand, or was on Mo or a silicide. In all 26 whole reactions that were checked against tabulated enthalpies (of metal halides, carbonyls and RuO₄), all four methods put the way from the gaseous precursor to the film too far uphill, by a mean 1.6 to 1.9 eV a molecule (47% to 57% of the mean size). Their spread doesn't show this error, and how it's shared among the steps is unknown."], "members": [{"member": "Ru(0001)", "note": "On the lowest proposed path DFT couldn't converge this step's saddle, so the barrier is only an estimate, which may be too high or too low. Ru(dmpd)2* is taken as it lands from the gas, with no full bond from its Ru to the slab. A form with one may be much lower, and may be the one in which it lands on another face. ", "rev-vdW-DF2": 0.3, "r²SCAN+rVV10": 0.32, "optB88-vdW": 0.31, "RPBE": 0.36}, {"member": "Ru(10-11)", "note": "On the lowest proposed path DFT couldn't converge this step's saddle, so the barrier is only an estimate, which may be too high or too low. Ru(dmpd)2* is taken as it lands from the gas, with no full bond from its Ru to the slab. A form with one may be much lower, and may be the one in which it lands on another face. ", "rev-vdW-DF2": 0.19, "r²SCAN+rVV10": 0.12, "optB88-vdW": 0.23, "RPBE": 0.34}, {"member": "Ru(10-15)", "note": "The reactants are still whole on both sides of this saddle, so it only changes how they're bound. ", "rev-vdW-DF2": 0.26, "r²SCAN+rVV10": 0.33, "optB88-vdW": 0.22, "RPBE": 0.17}], "agreement": {"margin": 0.05, "all methods but RPBE": {"on_each_member's_sign": {"agree": 3, "disagree": 0}, "on_each_pair's_order": {"agree": 1, "disagree": 0, "too_close_to_tell": 2}}, "all methods": {"on_each_member's_sign": {"agree": 3, "disagree": 0}, "on_each_pair's_order": {"agree": 0, "disagree": 1, "too_close_to_tell": 2}}, "r²SCAN+rVV10 against rev-vdW-DF2": {"on_each_member's_sign": {"agree": 3, "disagree": 0}, "on_each_pair's_order": {"agree": 2, "disagree": 0, "too_close_to_tell": 1}, "mean_difference": 0.00667, "mean_absolute_difference_as_percent_of_the_mean_size": 21.3, "mean_absolute_difference_in_changes_between_members_as_percent_of_their_mean_size": 127.3}, "optB88-vdW against rev-vdW-DF2": {"on_each_member's_sign": {"agree": 3, "disagree": 0}, "on_each_pair's_order": {"agree": 1, "disagree": 0, "too_close_to_tell": 2}, "mean_difference": 0.00333, "mean_absolute_difference_as_percent_of_the_mean_size": 12.0, "mean_absolute_difference_in_changes_between_members_as_percent_of_their_mean_size": 72.7}, "RPBE against rev-vdW-DF2": {"on_each_member's_sign": {"agree": 3, "disagree": 0}, "on_each_pair's_order": {"agree": 0, "disagree": 1, "too_close_to_tell": 2}, "mean_difference": 0.04, "mean_absolute_difference_as_percent_of_the_mean_size": 40.0, "mean_absolute_difference_in_changes_between_members_as_percent_of_their_mean_size": 218.2}}}]}